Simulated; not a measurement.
{"material": "amorphous Nb₀.₉Hf₀.₁O₂.₄₅ on monolayer WS₂", "family": "amorphous insulators on monolayer channels", "design": {"channel": "WS2", "host": "Nb", "guest": "Hf", "share": 0.1, "nitrogen": 0}, "what": "one cell of amorphous Nb₀.₉Hf₀.₁O₂.₄₅", "formula": "Hf3Nb26O71", "method": "Quenched from the melt with the learned potential PET-MAD, which also gave the vibrations, and relaxed with its cell in r²SCAN (our DFT code). The gap with vibrations is from one snapshot, so its difference from the gap at rest is noisy. A gap is at Γ. It passes over one filled level for every 20 anions, and up to as many empty ones that are spread over fewer than ten atoms. The number of empty levels that are passed over is 1 in r²SCAN, 0 in HSE06, and in dielectric-dependent PBE0 0 at rest and 1 in the snapshot. So those four gaps may not all end on the same level. With no empty level passed over in each, and the same filled ones, the gaps would be 3.45, 4.49, 5.11 and 4.89 eV. Our DFT code is version 0.2.0, and VASP is version 6.6.1, in our patched build r10. PET-MAD gives forces in two ways, as the gradient of its energy and by a quicker direct prediction, which needn't agree with it. This cell was quenched with the gradient, and the glasses in the method's own check against measurements with the direct forces. The optical permittivity is from r²SCAN in VASP.", "check_against_measurements": {"summary": "This method failed its check, against 20 barriers for holes by photoemission on MoS₂ and WS₂ of one or more layers. A change of insulator was 1.31 eV off (root mean square), where 0.5 was allowed and predicting no change gives 1.28. The values were 1.0 eV off, and the worst, one each of TiO₂ and ZnO, 2.5 eV. Three changes of channel on silica were 0.95 eV off, against 0.57. Six conduction edges by internal photoemission were from 0.4 eV too low to 1.4 eV too high. These figures are from before hydrogen was tethered to the anions in the melt. The channel's gap, which the barrier for electrons subtracts, is unchecked, as are the density, the permittivity and the bonds.", "properties": {}}, "caveats": ["By our own rule, a cell is partly crystallised if its cations' strongest Bragg peak is over half a perfect crystal's. Glassy ones have 0.15 to 0.4 of it, and some lie between.", "The hybrid's gaps of these glasses can miss those of real films by about 2 eV either way. Silica's is 9.9 eV against a measured 8.9 (Afanas'ev and Stesmans, 2000)."], "quench_ps": 13.8, "partly_crystallised": false, "density_g_cm3": 4.254, "optical_permittivity_zz": 4.281, "gap_ev": {"r2scan": 3.608, "hse06": 4.491, "dielectric_dependent_pbe0": 5.109, "dielectric_dependent_pbe0_with_vibrations": 5.098}, "cations": {"Hf": {"anions_around": 6.0, "median_bond_angstrom": 2.067}, "Nb": {"anions_around": 5.231, "median_bond_angstrom": 1.922}}, "largest_force_left_ev_angstrom": 0.06, "structure_from_learned_potential": {"lattice_angstrom": [[11.768, 0.0, 0.0], [0.0, 11.768, 0.0], [0.0, 0.0, 11.768]], "sites_fractional": [["O", 0.5114, 0.169, 0.7229], ["Nb", 0.1631, 0.5586, 0.5697], ["O", 0.7776, 0.4616, 0.3209], ["O", 0.783, 0.5111, 0.9157], ["Nb", 0.032, 0.3148, 0.3065], ["O", 0.1155, 0.7975, 0.2652], ["O", 0.3789, 0.4374, 0.3214], ["Nb", 0.8609, 0.1802, 0.117], ["O", 0.3506, 0.2128, 0.2866], ["O", 0.7873, 0.6917, 0.0423], ["Nb", 0.399, 0.3059, 0.9647], ["O", 0.3836, 0.1486, 0.9197], ["O", 0.9501, 0.9789, 0.8645], ["O", 0.7924, 0.0596, 0.047], ["O", 0.4132, 0.9604, 0.7038], ["Nb", 0.6396, 0.6703, 0.0925], ["Nb", 0.0682, 0.0572, 0.9366], ["Nb", 0.2386, 0.691, 0.2803], ["O", 0.7871, 0.8451, 0.8405], ["Nb", 0.3179, 0.3315, 0.4157], ["O", 0.1619, 0.2893, 0.389], ["O", 0.9093, 0.3151, 0.4083], ["O", 0.0971, 0.3607, 0.1513], ["Hf", 0.779, 0.0307, 0.8719], ["O", 0.9905, 0.3697, 0.8626], ["O", 0.3371, 0.9922, 0.1308], ["O", 0.2159, 0.5602, 0.1967], ["O", 0.5801, 0.7684, 0.2014], ["O", 0.1624, 0.4943, 0.746], ["O", 0.4697, 0.367, 0.8431], ["O", 0.7517, 0.3795, 0.7463], ["O", 0.511, 0.2849, 0.0779], ["Nb", 0.4255, 0.9256, 0.5418], ["O", 0.4135, 0.9836, 0.3825], ["O", 0.0099, 0.4807, 0.3123], ["O", 0.0161, 0.93, 0.4371], ["O", 0.5348, 0.4234, 0.6244], ["O", 0.8836, 0.6657, 0.7725], ["O", 0.8111, 0.1994, 0.8613], ["O", 0.5967, 0.5242, 0.1366], ["Nb", 0.7355, 0.3117, 0.3646], ["Nb", 0.1692, 0.6532, 0.8297], ["Hf", 0.4989, 0.4043, 0.1991], ["O", 0.8704, 0.8215, 0.6029], ["O", 0.2868, 0.7346, 0.8958], ["O", 0.6112, 0.0329, 0.877], ["O", 0.5843, 0.3288, 0.3229], ["O", 0.0554, 0.7545, 0.8442], ["Nb", 0.8967, 0.5315, 0.4138], ["Nb", 0.7579, 0.6614, 0.8725], ["O", 0.2676, 0.4402, 0.5296], ["O", 0.3612, 0.4327, 0.0857], ["O", 0.5622, 0.0237, 0.5437], ["O", 0.2853, 0.7657, 0.1257], ["O", 0.0114, 0.5337, 0.542], ["O", 0.8898, 0.6826, 0.3905], ["O", 0.7635, 0.2063, 0.251], ["Nb", 0.9258, 0.8247, 0.7486], ["Nb", 0.6795, 0.4828, 0.6563], ["O", 0.6616, 0.6133, 0.7426], ["O", 0.4119, 0.2553, 0.5196], ["O", 0.8918, 0.9035, 0.2657], ["Hf", 0.8482, 0.8516, 0.4285], ["O", 0.0611, 0.31, 0.6401], ["O", 0.2686, 0.8902, 0.531], ["O", 0.8216, 0.3214, 0.0523], ["O", 0.6863, 0.8081, 0.4082], ["Nb", 0.551, 0.7334, 0.3654], ["O", 0.9952, 0.1709, 0.0193], ["O", 0.1577, 0.1054, 0.5658], ["O", 0.1925, 0.6385, 0.4308], ["O", 0.7059, 0.2436, 0.5127], ["O", 0.0596, 0.9783, 0.1034], ["O", 0.4868, 0.788, 0.5203], ["Nb", 0.7042, 0.0882, 0.5615], ["O", 0.194, 0.6837, 0.6661], ["O", 0.5769, 0.5903, 0.3801], ["Nb", 0.3252, 0.0564, 0.2729], ["O", 0.4415, 0.9077, 0.9382], ["Nb", 0.1298, 0.3235, 0.7662], ["O", 0.291, 0.2915, 0.7225], ["O", 0.1199, 0.1632, 0.8331], ["O", 0.5958, 0.6899, 0.9454], ["O", 0.2354, 0.3419, 0.9491], ["O", 0.0563, 0.9107, 0.687], ["Nb", 0.125, 0.9634, 0.5538], ["Nb", 0.0435, 0.9387, 0.2527], ["Nb", 0.44, 0.2975, 0.6775], ["Nb", 0.4638, 0.0353, 0.8373], ["O", 0.1382, 0.5577, 0.9664], ["Nb", 0.1946, 0.4527, 0.0705], ["O", 0.7919, 0.0158, 0.4601], ["O", 0.9807, 0.1763, 0.237], ["O", 0.1997, 0.957, 0.936], ["O", 0.7675, 0.0475, 0.6981], ["O", 0.1769, 0.032, 0.3145], ["Nb", 0.3058, 0.8638, 0.0078], ["O", 0.7766, 0.5043, 0.5366], ["Nb", 0.8403, 0.3519, 0.8896], ["O", 0.3825, 0.7302, 0.3242]]}, "structure_after_r2scan": {"lattice_angstrom": [[12.281, -0.128, -0.089], [-0.128, 11.332, 0.213], [-0.089, 0.213, 11.47]], "sites_fractional": [["O", 0.5153, 0.1739, 0.7282], ["Nb", 0.1514, 0.5388, 0.5851], ["O", 0.7902, 0.4692, 0.2886], ["O", 0.7813, 0.4972, 0.9089], ["Nb", 0.035, 0.3152, 0.3111], ["O", 0.1297, 0.8051, 0.2907], ["O", 0.3938, 0.4487, 0.3321], ["Nb", 0.8722, 0.1698, 0.1246], ["O", 0.3582, 0.2318, 0.2796], ["O", 0.7692, 0.6702, 0.0453], ["Nb", 0.3791, 0.3003, 0.9529], ["O", 0.3762, 0.1355, 0.9092], ["O", 0.9388, 0.9718, 0.8655], ["O", 0.7994, 0.047, 0.0562], ["O", 0.4364, 0.9506, 0.7116], ["Nb", 0.6244, 0.6471, 0.0852], ["Nb", 0.0609, 0.0469, 0.9341], ["Nb", 0.2433, 0.6859, 0.293], ["O", 0.7812, 0.836, 0.8412], ["Nb", 0.3168, 0.3504, 0.4308], ["O", 0.1679, 0.3127, 0.3903], ["O", 0.9151, 0.3211, 0.4083], ["O", 0.0935, 0.3493, 0.1504], ["Hf", 0.7719, 0.0207, 0.88], ["O", 0.9955, 0.3716, 0.8422], ["O", 0.3243, 0.0064, 0.1274], ["O", 0.2198, 0.5502, 0.2047], ["O", 0.5732, 0.7461, 0.1976], ["O", 0.1836, 0.4999, 0.7633], ["O", 0.4588, 0.3791, 0.8421], ["O", 0.7605, 0.3746, 0.7327], ["O", 0.482, 0.2591, 0.0696], ["Nb", 0.4288, 0.9337, 0.5434], ["O", 0.4118, 0.9878, 0.3741], ["O", 0.0121, 0.4867, 0.2977], ["O", 0.0134, 0.9417, 0.442], ["O", 0.5394, 0.4149, 0.6179], ["O", 0.8852, 0.6635, 0.779], ["O", 0.8191, 0.1916, 0.8595], ["O", 0.5734, 0.4979, 0.1293], ["Nb", 0.7425, 0.3265, 0.3554], ["Nb", 0.1628, 0.6639, 0.8324], ["Hf", 0.478, 0.37, 0.2022], ["O", 0.8682, 0.8307, 0.6015], ["O", 0.2795, 0.7467, 0.8898], ["O", 0.6132, 0.0348, 0.9027], ["O", 0.5963, 0.3221, 0.3132], ["O", 0.0513, 0.7625, 0.8544], ["Nb", 0.905, 0.5374, 0.4009], ["Nb", 0.752, 0.655, 0.8684], ["O", 0.2921, 0.4497, 0.5519], ["O", 0.3486, 0.4203, 0.0817], ["O", 0.5582, 0.0378, 0.5327], ["O", 0.2694, 0.7666, 0.1273], ["O", 0.0053, 0.5423, 0.5344], ["O", 0.8876, 0.6944, 0.3823], ["O", 0.7784, 0.2095, 0.2527], ["Nb", 0.9246, 0.8258, 0.751], ["Nb", 0.6866, 0.4697, 0.6315], ["O", 0.6801, 0.6017, 0.7198], ["O", 0.3965, 0.2428, 0.5257], ["O", 0.9038, 0.9131, 0.2604], ["Hf", 0.8446, 0.8643, 0.4233], ["O", 0.1032, 0.3628, 0.6237], ["O", 0.2743, 0.9202, 0.5449], ["O", 0.8465, 0.3166, 0.051], ["O", 0.6862, 0.8167, 0.3997], ["Nb", 0.5546, 0.7327, 0.3711], ["O", 0.0, 0.1618, 0.0196], ["O", 0.1377, 0.1265, 0.5705], ["O", 0.1972, 0.6167, 0.4377], ["O", 0.7096, 0.2591, 0.516], ["O", 0.0738, 0.9707, 0.1036], ["O", 0.4855, 0.7925, 0.5197], ["Nb", 0.6983, 0.0964, 0.5592], ["O", 0.1575, 0.686, 0.6606], ["O", 0.5863, 0.5911, 0.4158], ["Nb", 0.3222, 0.0699, 0.2722], ["O", 0.4381, 0.9004, 0.9547], ["Nb", 0.1426, 0.3215, 0.7719], ["O", 0.2933, 0.2823, 0.7399], ["O", 0.104, 0.1608, 0.8189], ["O", 0.5952, 0.6726, 0.9273], ["O", 0.2192, 0.3357, 0.9446], ["O", 0.0538, 0.9163, 0.6874], ["Nb", 0.1255, 0.9766, 0.5555], ["Nb", 0.0523, 0.9449, 0.2616], ["Nb", 0.4382, 0.3003, 0.68], ["Nb", 0.4736, 0.0295, 0.8479], ["O", 0.1328, 0.5612, 0.9731], ["Nb", 0.1913, 0.4507, 0.0761], ["O", 0.7866, 0.0287, 0.4583], ["O", 0.9885, 0.1618, 0.2494], ["O", 0.1964, 0.9646, 0.9245], ["O", 0.7474, 0.0449, 0.7031], ["O", 0.1826, 0.0452, 0.3266], ["Nb", 0.297, 0.874, 0.0116], ["O", 0.7802, 0.4863, 0.505], ["Nb", 0.8533, 0.3482, 0.8808], ["O", 0.3842, 0.7228, 0.328]]}, "run_times": ["r²SCAN and HSE06 on the channel in our DFT code, 2 runs (3 to 12 atoms): 22 to 28 s each on 16 vCPUs (AMD EPYC, Intel Xeon).", "melt and quench of the film with PET-MAD, 16 runs (119 atoms): 1,902 to 2,332 s each on 4 vCPUs (AMD EPYC).", "relaxation of the sheet on the film with PET-MAD and D3, 16 runs (155 atoms): 352 to 698 s each on 4 vCPUs (AMD EPYC).", "r²SCAN+rVV10 relaxation of the stack in our DFT code, 16 runs (155 atoms): 66 to 136 s each on 16 vCPUs (AMD EPYC).", "melt, quench and vibrations of the glass with PET-MAD, on its energy's gradient, 6 runs (100 atoms): 2,597 to 3,628 s each on 4 vCPUs (AMD EPYC, Intel Xeon).", "r²SCAN relaxation of the glass in our DFT code, 6 runs (100 atoms): 145 to 1,783 s each on 16 vCPUs (AMD EPYC, Intel Xeon).", "levels of the glass in our DFT code, once with HSE06 and twice with dielectric-dependent PBE0, 6 runs (100 atoms): 257 to 800 s each on 16 vCPUs (AMD EPYC, Intel Xeon)."]}